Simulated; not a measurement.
{"material": "amorphous Nd₂O₃ on GaN", "family": "amorphous insulators on GaN and silicon carbide", "design": {"channel": "GaN", "host": "Nd", "guest": null, "share": 0.5, "nitrogen": 0}, "what": "one periodic stack of amorphous Nd₂O₃ and GaN(0001), with two interfaces", "formula": "Ga120Nd40H18N120O69", "method": "Quenched from the melt with the learned potential PET-MAD, and partly relaxed in r²SCAN (our DFT code) with the channel's inner planes held. The barriers use this stack's line-up, HSE06 edges for the channel, and dielectric-dependent PBE0 edges for the vibrating glass. The channel is two mirrored halves, whose backs are capped with hydrogen and face each other across a gap.", "check_against_measurements": {"summary": "Barriers for holes were compared with 18 photoemission values from three groups, mostly of simple oxides on GaN. A change of insulator within one group's values was 0.63 eV off, against 1.03 eV for predicting no change, but among the metal oxides alone it was hardly better than predicting no change. Barriers for electrons failed the same check (1.6 eV off, no better than no change), and oxynitrides, the interface's own dipole and the other properties are unchecked.", "properties": {"barrier for holes": {"bar": "missed, with an error in a change of 0.63 eV, where 0.5 was allowed and predicting no change gives 1.03", "least_change_taken_as_resolved": "0.65 eV"}}, "failed": {"barrier for electrons": "an error in a change of 1.63 eV, against a bar of 0.50 and 1.60 for predicting no change"}}, "known_limit": "Against 12 measured cases on GaN and SiC, ten of this method's conduction edges were within about 0.8 eV, as often high as low. MgO's was about 3 eV too low, and that of an oxide of Al and Ti 1.5 eV too high. So a change in the barrier for electrons between insulators was no better than predicting none. Where our DFT code holds a lanthanide's 4f shell in the core, it uses pslibrary's PAW files with an added f projector. That projector was set by agreement with VASP, so a repeat in VASP isn't wholly independent.", "caveats": ["The learned potential treated Nd as La. DFT has Nd with its 4f shell in the core, so the edges leave out any 4f levels.", "By our own rule, a cell is partly crystallised if its cations' strongest Bragg peak is over half a perfect crystal's. Glassy ones have 0.15 to 0.4 of it, and some lie between.", "The hybrid's gaps of these glasses can miss those of real films by about 2 eV either way. Silica's is 9.9 eV against a measured 8.9 (Afanas'ev and Stesmans, 2000), and MgO's barriers on GaN are 2.3 eV for holes and 0.1 for electrons, against a measured 1.2 and 2.8 (Supardan and colleagues, 2019)."], "quench_ps": 13.8, "partly_crystallised": false, "strongest_bragg_peak_of_the_cations": 0.291, "barriers_ev": {"electrons": 1.72, "holes": 0.079}, "r2scan_gap_at_one_k_point_ev": 1.793, "largest_force_left_ev_angstrom": 0.444, "structure_from_learned_potential": {"lattice_angstrom": [[9.567, 5.524, 0.0], [-9.567, 5.524, 0.0], [0.0, 0.0, 49.685]], "sites_fractional": [["Ga", 0.9883, 0.48, 0.5636], ["Ga", 0.1607, 0.8284, 0.5685], ["Ga", 0.9991, 0.0063, 0.5671], ["Ga", 0.1721, 0.3305, 0.5647], ["Ga", 0.3322, 0.668, 0.5672], ["Ga", 0.3355, 0.161, 0.5678], ["Ga", 0.5024, 0.5033, 0.5564], ["Ga", 0.6689, 0.8368, 0.5663], ["Ga", 0.5107, 0.0015, 0.5653], ["Ga", 0.6685, 0.3347, 0.5557], ["Ga", 0.8326, 0.6607, 0.5648], ["Ga", 0.8438, 0.1912, 0.563], ["N", 0.1583, 0.6587, 0.5544], ["N", 0.3355, 0.9945, 0.554], ["N", 0.172, 0.1634, 0.5527], ["N", 0.3353, 0.5029, 0.552], ["N", 0.5002, 0.8302, 0.5523], ["N", 0.4991, 0.3327, 0.5516], ["N", 0.6706, 0.6702, 0.5515], ["N", 0.8328, 0.0107, 0.5535], ["N", 0.6687, 0.1688, 0.55], ["N", 0.8359, 0.4994, 0.5494], ["N", 0.997, 0.8348, 0.5537], ["N", 0.0146, 0.3351, 0.5484], ["Ga", 0.166, 0.6665, 0.5137], ["Ga", 0.3331, 0.9985, 0.5138], ["Ga", 0.1668, 0.1656, 0.5132], ["Ga", 0.3304, 0.5006, 0.5118], ["Ga", 0.4999, 0.8323, 0.513], ["Ga", 0.4973, 0.3309, 0.5106], ["Ga", 0.6697, 0.67, 0.5116], ["Ga", 0.834, 0.0015, 0.5133], ["Ga", 0.6665, 0.1638, 0.5107], ["Ga", 0.8362, 0.5024, 0.5105], ["Ga", 0.0011, 0.8349, 0.5136], ["Ga", 0.0018, 0.3335, 0.5106], ["N", 0.0, 0.5, 0.4996], ["N", 0.1667, 0.8333, 0.4996], ["N", 0.0, 0.0, 0.4996], ["N", 0.1667, 0.3333, 0.4996], ["N", 0.3333, 0.6667, 0.4996], ["N", 0.3333, 0.1667, 0.4996], ["N", 0.5, 0.5, 0.4996], ["N", 0.6667, 0.8333, 0.4996], ["N", 0.5, 0.0, 0.4996], ["N", 0.6667, 0.3333, 0.4996], ["N", 0.8333, 0.6667, 0.4996], ["N", 0.8333, 0.1667, 0.4996], ["Ga", 0.0, 0.5, 0.4602], ["Ga", 0.1667, 0.8333, 0.4602], ["Ga", 0.0, 0.0, 0.4602], ["Ga", 0.1667, 0.3333, 0.4602], ["Ga", 0.3333, 0.6667, 0.4602], ["Ga", 0.3333, 0.1667, 0.4602], ["Ga", 0.5, 0.5, 0.4602], ["Ga", 0.6667, 0.8333, 0.4602], ["Ga", 0.5, 0.0, 0.4602], ["Ga", 0.6667, 0.3333, 0.4602], ["Ga", 0.8333, 0.6667, 0.4602], ["Ga", 0.8333, 0.1667, 0.4602], ["N", 0.1667, 0.6667, 0.4473], ["N", 0.3333, 1.0, 0.4473], ["N", 0.1667, 0.1667, 0.4473], ["N", 0.3333, 0.5, 0.4473], ["N", 0.5, 0.8333, 0.4473], ["N", 0.5, 0.3333, 0.4473], ["N", 0.6667, 0.6667, 0.4473], ["N", 0.8333, 1.0, 0.4473], ["N", 0.6667, 0.1667, 0.4473], ["N", 0.8333, 0.5, 0.4473], ["N", 0.0, 0.8333, 0.4473], ["N", 1.0, 0.3333, 0.4473], ["Ga", 0.1667, 0.6667, 0.4079], ["Ga", 0.3333, 1.0, 0.4079], ["Ga", 0.1667, 0.1667, 0.4079], ["Ga", 0.3333, 0.5, 0.4079], ["Ga", 0.5, 0.8333, 0.4079], ["Ga", 0.5, 0.3333, 0.4079], ["Ga", 0.6667, 0.6667, 0.4079], ["Ga", 0.8333, 1.0, 0.4079], ["Ga", 0.6667, 0.1667, 0.4079], ["Ga", 0.8333, 0.5, 0.4079], ["Ga", 0.0, 0.8333, 0.4079], ["Ga", 1.0, 0.3333, 0.4079], ["N", 0.0, 0.5, 0.395], ["N", 0.1667, 0.8333, 0.395], ["N", 0.0, 0.0, 0.395], ["N", 0.1667, 0.3333, 0.395], ["N", 0.3333, 0.6667, 0.395], ["N", 0.3333, 0.1667, 0.395], ["N", 0.5, 0.5, 0.395], ["N", 0.6667, 0.8333, 0.395], ["N", 0.5, 0.0, 0.395], ["N", 0.6667, 0.3333, 0.395], ["N", 0.8333, 0.6667, 0.395], ["N", 0.8333, 0.1667, 0.395], ["Ga", 0.0, 0.5, 0.3556], ["Ga", 0.1667, 0.8333, 0.3556], ["Ga", 0.0, 0.0, 0.3556], ["Ga", 0.1667, 0.3333, 0.3556], ["Ga", 0.3333, 0.6667, 0.3556], ["Ga", 0.3333, 0.1667, 0.3556], ["Ga", 0.5, 0.5, 0.3556], ["Ga", 0.6667, 0.8333, 0.3556], ["Ga", 0.5, 0.0, 0.3556], ["Ga", 0.6667, 0.3333, 0.3556], ["Ga", 0.8333, 0.6667, 0.3556], ["Ga", 0.8333, 0.1667, 0.3556], ["N", 0.1667, 0.6667, 0.3427], ["N", 0.3333, 1.0, 0.3427], ["N", 0.1667, 0.1667, 0.3427], ["N", 0.3333, 0.5, 0.3427], ["N", 0.5, 0.8333, 0.3427], ["N", 0.5, 0.3333, 0.3427], ["N", 0.6667, 0.6667, 0.3427], ["N", 0.8333, 1.0, 0.3427], ["N", 0.6667, 0.1667, 0.3427], ["N", 0.8333, 0.5, 0.3427], ["N", 0.0, 0.8333, 0.3427], ["N", 1.0, 0.3333, 0.3427], ["H", 0.3333, 1.0, 0.3222], ["H", 0.1667, 0.1667, 0.3222], ["H", 0.3333, 0.5, 0.3222], ["H", 0.5, 0.8333, 0.3222], ["H", 0.6667, 0.6667, 0.3222], ["H", 0.6667, 0.1667, 0.3222], ["H", 0.8333, 0.5, 0.3222], ["H", 0.0, 0.8333, 0.3222], ["H", 1.0, 0.3333, 0.3222], ["Ga", 0.0012, 0.4989, 0.0081], ["Ga", 0.1743, 0.8309, 0.0005], ["Ga", 0.9952, 0.004, 0.998], ["Ga", 0.1706, 0.3327, 0.0094], ["Ga", 0.3232, 0.6505, 0.9994], ["Ga", 0.3322, 0.1627, 0.9989], ["Ga", 0.5025, 0.4947, 0.9985], ["Ga", 0.6585, 0.827, 0.9973], ["Ga", 0.5058, 0.0013, 0.9991], ["Ga", 0.6638, 0.3304, 0.0008], ["Ga", 0.8405, 0.6695, 0.996], ["Ga", 0.8398, 0.182, 0.0008], ["N", 0.1674, 0.664, 0.0148], ["N", 0.3379, 0.0002, 0.0127], ["N", 0.1646, 0.1624, 0.0132], ["N", 0.3395, 0.4974, 0.0142], ["N", 0.4919, 0.8246, 0.0115], ["N", 0.4969, 0.3291, 0.0131], ["N", 0.671, 0.6657, 0.0107], ["N", 0.8268, 0.0017, 0.011], ["N", 0.6685, 0.1675, 0.0137], ["N", 0.8345, 0.5015, 0.0125], ["N", 0.0042, 0.8373, 0.0106], ["N", 0.0065, 0.3363, 0.0164], ["Ga", 0.169, 0.6686, 0.0538], ["Ga", 0.3349, 0.0006, 0.052], ["Ga", 0.1666, 0.1629, 0.0532], ["Ga", 0.3371, 0.5027, 0.0536], ["Ga", 0.4997, 0.8329, 0.0513], ["Ga", 0.4989, 0.3328, 0.0521], ["Ga", 0.6677, 0.6671, 0.0509], ["Ga", 0.8319, 0.9994, 0.0513], ["Ga", 0.6661, 0.1662, 0.0526], ["Ga", 0.8311, 0.5008, 0.0528], ["Ga", 0.0001, 0.8335, 0.0511], ["Ga", 0.9988, 0.332, 0.0554], ["N", 0.0, 0.5, 0.0652], ["N", 0.1667, 0.8333, 0.0652], ["N", 0.0, 0.0, 0.0652], ["N", 0.1667, 0.3333, 0.0652], ["N", 0.3333, 0.6667, 0.0652], ["N", 0.3333, 0.1667, 0.0652], ["N", 0.5, 0.5, 0.0652], ["N", 0.6667, 0.8333, 0.0652], ["N", 0.5, 0.0, 0.0652], ["N", 0.6667, 0.3333, 0.0652], ["N", 0.8333, 0.6667, 0.0652], ["N", 0.8333, 0.1667, 0.0652], ["Ga", 0.0, 0.5, 0.1045], ["Ga", 0.1667, 0.8333, 0.1045], ["Ga", 0.0, 0.0, 0.1045], ["Ga", 0.1667, 0.3333, 0.1045], ["Ga", 0.3333, 0.6667, 0.1045], ["Ga", 0.3333, 0.1667, 0.1045], ["Ga", 0.5, 0.5, 0.1045], ["Ga", 0.6667, 0.8333, 0.1045], ["Ga", 0.5, 0.0, 0.1045], ["Ga", 0.6667, 0.3333, 0.1045], ["Ga", 0.8333, 0.6667, 0.1045], ["Ga", 0.8333, 0.1667, 0.1045], ["N", 0.1667, 0.6667, 0.1174], ["N", 0.3333, 1.0, 0.1174], ["N", 0.1667, 0.1667, 0.1174], ["N", 0.3333, 0.5, 0.1174], ["N", 0.5, 0.8333, 0.1174], ["N", 0.5, 0.3333, 0.1174], ["N", 0.6667, 0.6667, 0.1174], ["N", 0.8333, 1.0, 0.1174], ["N", 0.6667, 0.1667, 0.1174], ["N", 0.8333, 0.5, 0.1174], ["N", 0.0, 0.8333, 0.1174], ["N", 1.0, 0.3333, 0.1174], ["Ga", 0.1667, 0.6667, 0.1568], ["Ga", 0.3333, 1.0, 0.1568], ["Ga", 0.1667, 0.1667, 0.1568], ["Ga", 0.3333, 0.5, 0.1568], ["Ga", 0.5, 0.8333, 0.1568], ["Ga", 0.5, 0.3333, 0.1568], ["Ga", 0.6667, 0.6667, 0.1568], ["Ga", 0.8333, 1.0, 0.1568], ["Ga", 0.6667, 0.1667, 0.1568], ["Ga", 0.8333, 0.5, 0.1568], ["Ga", 0.0, 0.8333, 0.1568], ["Ga", 1.0, 0.3333, 0.1568], ["N", 0.0, 0.5, 0.1697], ["N", 0.1667, 0.8333, 0.1697], ["N", 0.0, 0.0, 0.1697], ["N", 0.1667, 0.3333, 0.1697], ["N", 0.3333, 0.6667, 0.1697], ["N", 0.3333, 0.1667, 0.1697], ["N", 0.5, 0.5, 0.1697], ["N", 0.6667, 0.8333, 0.1697], ["N", 0.5, 0.0, 0.1697], ["N", 0.6667, 0.3333, 0.1697], ["N", 0.8333, 0.6667, 0.1697], ["N", 0.8333, 0.1667, 0.1697], ["Ga", 0.0, 0.5, 0.2091], ["Ga", 0.1667, 0.8333, 0.2091], ["Ga", 0.0, 0.0, 0.2091], ["Ga", 0.1667, 0.3333, 0.2091], ["Ga", 0.3333, 0.6667, 0.2091], ["Ga", 0.3333, 0.1667, 0.2091], ["Ga", 0.5, 0.5, 0.2091], ["Ga", 0.6667, 0.8333, 0.2091], ["Ga", 0.5, 0.0, 0.2091], ["Ga", 0.6667, 0.3333, 0.2091], ["Ga", 0.8333, 0.6667, 0.2091], ["Ga", 0.8333, 0.1667, 0.2091], ["N", 0.1667, 0.6667, 0.222], ["N", 0.3333, 1.0, 0.222], ["N", 0.1667, 0.1667, 0.222], ["N", 0.3333, 0.5, 0.222], ["N", 0.5, 0.8333, 0.222], ["N", 0.5, 0.3333, 0.222], ["N", 0.6667, 0.6667, 0.222], ["N", 0.8333, 1.0, 0.222], ["N", 0.6667, 0.1667, 0.222], ["N", 0.8333, 0.5, 0.222], ["N", 0.0, 0.8333, 0.222], ["N", 1.0, 0.3333, 0.222], ["H", 0.3333, 1.0, 0.2425], ["H", 0.1667, 0.1667, 0.2425], ["H", 0.3333, 0.5, 0.2425], ["H", 0.5, 0.8333, 0.2425], ["H", 0.6667, 0.6667, 0.2425], ["H", 0.6667, 0.1667, 0.2425], ["H", 0.8333, 0.5, 0.2425], ["H", 0.0, 0.8333, 0.2425], ["H", 1.0, 0.3333, 0.2425], ["Nd", 0.49, 0.6072, 0.7572], ["Nd", 0.0982, 0.4551, 0.6282], ["O", 0.391, 0.5467, 0.9095], ["Nd", 0.9084, 0.7992, 0.7528], ["O", 0.1931, 0.1043, 0.8442], ["Nd", 0.9407, 0.8158, 0.628], ["O", 0.855, 0.86, 0.8509], ["O", 0.6375, 0.8165, 0.9598], ["O", 0.977, 0.5148, 0.8938], ["Nd", 0.5141, 0.6608, 0.6321], ["O", 0.6628, 0.646, 0.8833], ["O", 0.0959, 0.7761, 0.7672], ["Nd", 0.3833, 0.797, 0.9413], ["O", 0.3564, 0.2499, 0.9087], ["O", 0.8004, 0.1202, 0.7061], ["O", 0.8092, 0.6038, 0.5996], ["O", 0.4665, 0.4152, 0.8281], ["O", 0.144, 0.5625, 0.7052], ["O", 0.8031, 0.0964, 0.8551], ["O", 0.6848, 0.8266, 0.6029], ["O", 0.5144, 0.666, 0.7111], ["Nd", 0.5834, 0.9242, 0.6914], ["O", 0.1486, 0.8244, 0.6055], ["O", 0.9921, 0.0303, 0.9613], ["Nd", 0.4565, 0.1774, 0.6909], ["O", 0.668, 0.3396, 0.9647], ["Nd", 0.3004, 0.9658, 0.8727], ["O", 0.6788, 0.5883, 0.7754], ["O", 0.4845, 0.4792, 0.9619], ["O", 0.8875, 0.3346, 0.5925], ["Nd", 0.6452, 0.5508, 0.6922], ["Nd", 0.6559, 0.637, 0.9337], ["Nd", 0.6946, 0.4077, 0.7501], ["O", 0.4633, 0.0025, 0.7211], ["Nd", 0.77, 0.282, 0.872], ["O", 0.3076, 0.1483, 0.9623], ["Nd", 0.2419, 0.2226, 0.7439], ["O", 0.892, 0.8429, 0.798], ["O", 0.694, 0.9722, 0.7693], ["Nd", 0.2821, 0.4629, 0.6958], ["O", 0.726, 0.6298, 0.6498], ["Nd", 0.6932, 0.6302, 0.821], ["O", 0.1198, 0.7778, 0.8452], ["Nd", 0.5118, 0.4062, 0.8773], ["O", 0.0971, 0.2937, 0.9005], ["O", 0.7368, 0.2089, 0.9155], ["Nd", 0.6401, 0.8362, 0.8728], ["O", 0.0978, 0.9949, 0.6553], ["Nd", 0.2374, 0.2188, 0.635], ["O", 0.255, 0.2181, 0.694], ["Nd", 0.3442, 0.7343, 0.8238], ["O", 0.0011, 0.0221, 0.7352], ["Nd", 0.009, 0.0678, 0.8765], ["O", 0.8904, 0.266, 0.967], ["O", 0.9973, 0.1762, 0.7937], ["O", 0.3708, 0.1822, 0.6037], ["O", 0.8957, 0.449, 0.6511], ["Nd", 0.7932, 0.0563, 0.9423], ["Nd", 0.2689, 0.3516, 0.937], ["Nd", 0.1338, 0.6008, 0.7496], ["Nd", 0.8039, 0.9881, 0.8125], ["O", 0.6822, 0.3473, 0.7037], ["O", 0.2978, 0.4658, 0.6505], ["Nd", 0.864, 0.4387, 0.9385], ["Nd", 0.4858, 0.974, 0.7655], ["O", 0.8583, 0.6671, 0.9586], ["Nd", 0.2194, 0.3165, 0.8127], ["O", 0.5719, 0.023, 0.6006], ["O", 0.2002, 0.8098, 0.9646], ["O", 0.4483, 0.7854, 0.6551], ["Nd", 0.4827, 0.2131, 0.8159], ["O", 0.2727, 0.5901, 0.9645], ["O", 0.0732, 0.9043, 0.895], ["O", 0.2833, 0.1561, 0.7876], ["O", 0.805, 0.9379, 0.9065], ["O", 0.0857, 0.295, 0.7193], ["O", 0.5275, 0.0644, 0.6615], ["O", 0.5754, 0.7676, 0.8254], ["Nd", 0.9036, 0.3659, 0.6945], ["O", 0.0038, 0.2412, 0.6529], ["Nd", 0.7012, 0.4153, 0.6301], ["O", 0.818, 0.6274, 0.7219], ["Nd", 0.1187, 0.9318, 0.9409], ["O", 0.7548, 0.4852, 0.8472], ["O", 0.2119, 0.4954, 0.8384], ["Nd", 0.3797, 0.9136, 0.6276], ["O", 0.384, 0.7862, 0.8706], ["O", 0.3604, 0.7225, 0.7727], ["O", 0.9846, 0.0204, 0.604], ["O", 0.5108, 0.3505, 0.6581], ["Nd", 0.9168, 0.6807, 0.8732], ["Nd", 0.9941, 0.0793, 0.6881], ["O", 0.9092, 0.4029, 0.7458], ["Nd", 0.1304, 0.9242, 0.8096], ["O", 0.7714, 0.9328, 0.6598], ["Nd", 0.897, 0.1748, 0.7507], ["O", 0.3776, 0.9628, 0.8133], ["O", 0.4781, 0.4022, 0.7325], ["O", 0.5338, 0.0103, 0.9621], ["O", 0.6065, 0.2151, 0.7791], ["O", 0.2749, 0.4228, 0.7684], ["O", 0.3367, 0.6731, 0.6041], ["Nd", 0.8002, 0.0586, 0.6242], ["O", 0.5268, 0.1899, 0.8644], ["Nd", 0.1944, 0.5215, 0.8832], ["Nd", 0.5072, 0.1906, 0.9334], ["O", 0.3361, 0.9531, 0.9176], ["O", 0.6807, 0.4374, 0.9119], ["O", 0.1738, 0.3376, 0.6011]]}, "structure_after_r2scan": {"lattice_angstrom": [[9.567, 5.524, 0.0], [-9.567, 5.524, 0.0], [0.0, 0.0, 49.685]], "sites_fractional": [["Ga", 0.9881, 0.4805, 0.5633], ["Ga", 0.1616, 0.8295, 0.5685], ["Ga", 0.994, 0.001, 0.5671], ["Ga", 0.1714, 0.3288, 0.5653], ["Ga", 0.3275, 0.6643, 0.5667], ["Ga", 0.3312, 0.1602, 0.5694], ["Ga", 0.5021, 0.503, 0.5581], ["Ga", 0.6638, 0.8335, 0.567], ["Ga", 0.5097, 0.0012, 0.5658], ["Ga", 0.6701, 0.3342, 0.5592], ["Ga", 0.8318, 0.6604, 0.5662], ["Ga", 0.8428, 0.1899, 0.5632], ["N", 0.1566, 0.6595, 0.5537], ["N", 0.3356, 0.9965, 0.5542], ["N", 0.1684, 0.16, 0.5529], ["N", 0.3346, 0.5006, 0.5517], ["N", 0.4963, 0.8289, 0.5524], ["N", 0.499, 0.3314, 0.553], ["N", 0.6702, 0.6696, 0.5519], ["N", 0.8288, 0.0079, 0.5534], ["N", 0.6681, 0.1688, 0.5502], ["N", 0.834, 0.4989, 0.55], ["N", 0.9962, 0.8324, 0.5536], ["N", 0.0144, 0.3344, 0.5486], ["Ga", 0.1654, 0.6666, 0.5138], ["Ga", 0.3331, 0.9989, 0.5143], ["Ga", 0.1665, 0.1651, 0.5137], ["Ga", 0.3308, 0.5003, 0.5122], ["Ga", 0.4994, 0.8325, 0.5134], ["Ga", 0.4979, 0.3308, 0.5119], ["Ga", 0.6695, 0.6697, 0.5123], ["Ga", 0.8331, 0.0012, 0.5136], ["Ga", 0.6664, 0.1649, 0.5114], ["Ga", 0.835, 0.5018, 0.5113], ["Ga", 0.0005, 0.834, 0.514], ["Ga", 0.002, 0.3334, 0.5109], ["N", 0.0, 0.5, 0.4996], ["N", 0.1667, 0.8333, 0.4996], ["N", 0.0, 0.0, 0.4996], ["N", 0.1667, 0.3333, 0.4996], ["N", 0.3333, 0.6667, 0.4996], ["N", 0.3333, 0.1667, 0.4996], ["N", 0.5, 0.5, 0.4996], ["N", 0.6667, 0.8333, 0.4996], ["N", 0.5, 0.0, 0.4996], ["N", 0.6667, 0.3333, 0.4996], ["N", 0.8333, 0.6667, 0.4996], ["N", 0.8333, 0.1667, 0.4996], ["Ga", 0.0, 0.5, 0.4602], ["Ga", 0.1667, 0.8333, 0.4602], ["Ga", 0.0, 0.0, 0.4602], ["Ga", 0.1667, 0.3333, 0.4602], ["Ga", 0.3333, 0.6667, 0.4602], ["Ga", 0.3333, 0.1667, 0.4602], ["Ga", 0.5, 0.5, 0.4602], ["Ga", 0.6667, 0.8333, 0.4602], ["Ga", 0.5, 0.0, 0.4602], ["Ga", 0.6667, 0.3333, 0.4602], ["Ga", 0.8333, 0.6667, 0.4602], ["Ga", 0.8333, 0.1667, 0.4602], ["N", 0.1667, 0.6667, 0.4473], ["N", 0.3333, 1.0, 0.4473], ["N", 0.1667, 0.1667, 0.4473], ["N", 0.3333, 0.5, 0.4473], ["N", 0.5, 0.8333, 0.4473], ["N", 0.5, 0.3333, 0.4473], ["N", 0.6667, 0.6667, 0.4473], ["N", 0.8333, 1.0, 0.4473], ["N", 0.6667, 0.1667, 0.4473], ["N", 0.8333, 0.5, 0.4473], ["N", 0.0, 0.8333, 0.4473], ["N", 1.0, 0.3333, 0.4473], ["Ga", 0.1667, 0.6667, 0.4079], ["Ga", 0.3333, 1.0, 0.4079], ["Ga", 0.1667, 0.1667, 0.4079], ["Ga", 0.3333, 0.5, 0.4079], ["Ga", 0.5, 0.8333, 0.4079], ["Ga", 0.5, 0.3333, 0.4079], ["Ga", 0.6667, 0.6667, 0.4079], ["Ga", 0.8333, 1.0, 0.4079], ["Ga", 0.6667, 0.1667, 0.4079], ["Ga", 0.8333, 0.5, 0.4079], ["Ga", 0.0, 0.8333, 0.4079], ["Ga", 1.0, 0.3333, 0.4079], ["N", 0.0, 0.5, 0.395], ["N", 0.1667, 0.8333, 0.395], ["N", 0.0, 0.0, 0.395], ["N", 0.1667, 0.3333, 0.395], ["N", 0.3333, 0.6667, 0.395], ["N", 0.3333, 0.1667, 0.395], ["N", 0.5, 0.5, 0.395], ["N", 0.6667, 0.8333, 0.395], ["N", 0.5, 0.0, 0.395], ["N", 0.6667, 0.3333, 0.395], ["N", 0.8333, 0.6667, 0.395], ["N", 0.8333, 0.1667, 0.395], ["Ga", 0.0, 0.5, 0.3556], ["Ga", 0.1667, 0.8333, 0.3556], ["Ga", 0.0, 0.0, 0.3556], ["Ga", 0.1667, 0.3333, 0.3556], ["Ga", 0.3333, 0.6667, 0.3556], ["Ga", 0.3333, 0.1667, 0.3556], ["Ga", 0.5, 0.5, 0.3556], ["Ga", 0.6667, 0.8333, 0.3556], ["Ga", 0.5, 0.0, 0.3556], ["Ga", 0.6667, 0.3333, 0.3556], ["Ga", 0.8333, 0.6667, 0.3556], ["Ga", 0.8333, 0.1667, 0.3556], ["N", 0.1667, 0.6667, 0.3427], ["N", 0.3333, 1.0, 0.3427], ["N", 0.1667, 0.1667, 0.3427], ["N", 0.3333, 0.5, 0.3427], ["N", 0.5, 0.8333, 0.3427], ["N", 0.5, 0.3333, 0.3427], ["N", 0.6667, 0.6667, 0.3427], ["N", 0.8333, 1.0, 0.3427], ["N", 0.6667, 0.1667, 0.3427], ["N", 0.8333, 0.5, 0.3427], ["N", 0.0, 0.8333, 0.3427], ["N", 1.0, 0.3333, 0.3427], ["H", 0.3333, 1.0, 0.3222], ["H", 0.1667, 0.1667, 0.3222], ["H", 0.3333, 0.5, 0.3222], ["H", 0.5, 0.8333, 0.3222], ["H", 0.6667, 0.6667, 0.3222], ["H", 0.6667, 0.1667, 0.3222], ["H", 0.8333, 0.5, 0.3222], ["H", 0.0, 0.8333, 0.3222], ["H", 1.0, 0.3333, 0.3222], ["Ga", 0.0031, 0.4994, 0.0061], ["Ga", 0.1719, 0.8311, 0.9991], ["Ga", 0.9931, 0.0034, 0.9969], ["Ga", 0.1707, 0.3336, 0.0078], ["Ga", 0.3239, 0.6527, 0.9996], ["Ga", 0.3327, 0.1632, 0.9982], ["Ga", 0.5002, 0.4952, 0.9981], ["Ga", 0.6595, 0.8272, 0.9969], ["Ga", 0.5058, 0.0008, 0.9979], ["Ga", 0.6631, 0.3304, 0.9999], ["Ga", 0.84, 0.6677, 0.996], ["Ga", 0.8404, 0.1837, 0.0002], ["N", 0.1667, 0.666, 0.0144], ["N", 0.3377, 0.9994, 0.0121], ["N", 0.1642, 0.1628, 0.0126], ["N", 0.3387, 0.4981, 0.0143], ["N", 0.4933, 0.8257, 0.0115], ["N", 0.4966, 0.3301, 0.0128], ["N", 0.6705, 0.6651, 0.0107], ["N", 0.827, 0.0032, 0.0109], ["N", 0.6679, 0.1675, 0.0132], ["N", 0.8351, 0.5002, 0.0123], ["N", 0.0028, 0.8372, 0.0105], ["N", 0.007, 0.3369, 0.016], ["Ga", 0.1683, 0.6686, 0.0532], ["Ga", 0.3349, 0.0002, 0.0513], ["Ga", 0.1664, 0.1632, 0.0524], ["Ga", 0.3366, 0.5021, 0.0533], ["Ga", 0.4998, 0.8332, 0.051], ["Ga", 0.4988, 0.3329, 0.0517], ["Ga", 0.6676, 0.6669, 0.0506], ["Ga", 0.8317, 0.9996, 0.0508], ["Ga", 0.6657, 0.166, 0.052], ["Ga", 0.8317, 0.5007, 0.0522], ["Ga", 0.0001, 0.8336, 0.0506], ["Ga", 0.9992, 0.3325, 0.0547], ["N", 0.0, 0.5, 0.0652], ["N", 0.1667, 0.8333, 0.0652], ["N", 0.0, 0.0, 0.0652], ["N", 0.1667, 0.3333, 0.0652], ["N", 0.3333, 0.6667, 0.0652], ["N", 0.3333, 0.1667, 0.0652], ["N", 0.5, 0.5, 0.0652], ["N", 0.6667, 0.8333, 0.0652], ["N", 0.5, 0.0, 0.0652], ["N", 0.6667, 0.3333, 0.0652], ["N", 0.8333, 0.6667, 0.0652], ["N", 0.8333, 0.1667, 0.0652], ["Ga", 0.0, 0.5, 0.1045], ["Ga", 0.1667, 0.8333, 0.1045], ["Ga", 0.0, 0.0, 0.1045], ["Ga", 0.1667, 0.3333, 0.1045], ["Ga", 0.3333, 0.6667, 0.1045], ["Ga", 0.3333, 0.1667, 0.1045], ["Ga", 0.5, 0.5, 0.1045], ["Ga", 0.6667, 0.8333, 0.1045], ["Ga", 0.5, 0.0, 0.1045], ["Ga", 0.6667, 0.3333, 0.1045], ["Ga", 0.8333, 0.6667, 0.1045], ["Ga", 0.8333, 0.1667, 0.1045], ["N", 0.1667, 0.6667, 0.1174], ["N", 0.3333, 1.0, 0.1174], ["N", 0.1667, 0.1667, 0.1174], ["N", 0.3333, 0.5, 0.1174], ["N", 0.5, 0.8333, 0.1174], ["N", 0.5, 0.3333, 0.1174], ["N", 0.6667, 0.6667, 0.1174], ["N", 0.8333, 1.0, 0.1174], ["N", 0.6667, 0.1667, 0.1174], ["N", 0.8333, 0.5, 0.1174], ["N", 0.0, 0.8333, 0.1174], ["N", 1.0, 0.3333, 0.1174], ["Ga", 0.1667, 0.6667, 0.1568], ["Ga", 0.3333, 1.0, 0.1568], ["Ga", 0.1667, 0.1667, 0.1568], ["Ga", 0.3333, 0.5, 0.1568], ["Ga", 0.5, 0.8333, 0.1568], ["Ga", 0.5, 0.3333, 0.1568], ["Ga", 0.6667, 0.6667, 0.1568], ["Ga", 0.8333, 1.0, 0.1568], ["Ga", 0.6667, 0.1667, 0.1568], ["Ga", 0.8333, 0.5, 0.1568], ["Ga", 0.0, 0.8333, 0.1568], ["Ga", 1.0, 0.3333, 0.1568], ["N", 0.0, 0.5, 0.1697], ["N", 0.1667, 0.8333, 0.1697], ["N", 0.0, 0.0, 0.1697], ["N", 0.1667, 0.3333, 0.1697], ["N", 0.3333, 0.6667, 0.1697], ["N", 0.3333, 0.1667, 0.1697], ["N", 0.5, 0.5, 0.1697], ["N", 0.6667, 0.8333, 0.1697], ["N", 0.5, 0.0, 0.1697], ["N", 0.6667, 0.3333, 0.1697], ["N", 0.8333, 0.6667, 0.1697], ["N", 0.8333, 0.1667, 0.1697], ["Ga", 0.0, 0.5, 0.2091], ["Ga", 0.1667, 0.8333, 0.2091], ["Ga", 0.0, 0.0, 0.2091], ["Ga", 0.1667, 0.3333, 0.2091], ["Ga", 0.3333, 0.6667, 0.2091], ["Ga", 0.3333, 0.1667, 0.2091], ["Ga", 0.5, 0.5, 0.2091], ["Ga", 0.6667, 0.8333, 0.2091], ["Ga", 0.5, 0.0, 0.2091], ["Ga", 0.6667, 0.3333, 0.2091], ["Ga", 0.8333, 0.6667, 0.2091], ["Ga", 0.8333, 0.1667, 0.2091], ["N", 0.1667, 0.6667, 0.222], ["N", 0.3333, 1.0, 0.222], ["N", 0.1667, 0.1667, 0.222], ["N", 0.3333, 0.5, 0.222], ["N", 0.5, 0.8333, 0.222], ["N", 0.5, 0.3333, 0.222], ["N", 0.6667, 0.6667, 0.222], ["N", 0.8333, 1.0, 0.222], ["N", 0.6667, 0.1667, 0.222], ["N", 0.8333, 0.5, 0.222], ["N", 0.0, 0.8333, 0.222], ["N", 1.0, 0.3333, 0.222], ["H", 0.3333, 1.0, 0.2425], ["H", 0.1667, 0.1667, 0.2425], ["H", 0.3333, 0.5, 0.2425], ["H", 0.5, 0.8333, 0.2425], ["H", 0.6667, 0.6667, 0.2425], ["H", 0.6667, 0.1667, 0.2425], ["H", 0.8333, 0.5, 0.2425], ["H", 0.0, 0.8333, 0.2425], ["H", 1.0, 0.3333, 0.2425], ["Nd", 0.4792, 0.6188, 0.7555], ["Nd", 0.0811, 0.443, 0.6271], ["O", 0.3575, 0.601, 0.9116], ["Nd", 0.9116, 0.8233, 0.7538], ["O", 0.1453, 0.1241, 0.8395], ["Nd", 0.9669, 0.8292, 0.6299], ["O", 0.8336, 0.8537, 0.8524], ["O", 0.644, 0.8162, 0.9598], ["O", 0.9674, 0.52, 0.8921], ["Nd", 0.4723, 0.6865, 0.6335], ["O", 0.6396, 0.6511, 0.8892], ["O", 0.0891, 0.7914, 0.7685], ["Nd", 0.3689, 0.7941, 0.9399], ["O", 0.3769, 0.2997, 0.9099], ["O", 0.7941, 0.1511, 0.7045], ["O", 0.8083, 0.6057, 0.601], ["O", 0.4562, 0.4262, 0.8286], ["O", 0.1377, 0.5837, 0.7098], ["O", 0.8127, 0.1233, 0.8534], ["O", 0.6537, 0.816, 0.6033], ["O", 0.4947, 0.6732, 0.7098], ["Nd", 0.5745, 0.9794, 0.6888], ["O", 0.1553, 0.837, 0.6053], ["O", 0.9833, 0.0238, 0.9605], ["Nd", 0.4533, 0.2278, 0.6939], ["O", 0.6587, 0.3373, 0.9641], ["Nd", 0.3054, 0.9688, 0.8712], ["O", 0.6612, 0.6019, 0.7752], ["O", 0.4762, 0.4851, 0.9617], ["O", 0.8837, 0.3338, 0.5919], ["Nd", 0.646, 0.5915, 0.6924], ["Nd", 0.6576, 0.6323, 0.9355], ["Nd", 0.6838, 0.4313, 0.7491], ["O", 0.4681, 0.0512, 0.7215], ["Nd", 0.7632, 0.2902, 0.8721], ["O", 0.3103, 0.1462, 0.9619], ["Nd", 0.2192, 0.24, 0.7445], ["O", 0.8842, 0.8585, 0.7983], ["O", 0.6866, 0.0087, 0.7725], ["Nd", 0.2709, 0.482, 0.6972], ["O", 0.7884, 0.6589, 0.656], ["Nd", 0.6857, 0.649, 0.8198], ["O", 0.1104, 0.7999, 0.8461], ["Nd", 0.5245, 0.42, 0.8749], ["O", 0.1088, 0.3203, 0.8964], ["O", 0.728, 0.2133, 0.9152], ["Nd", 0.6304, 0.8377, 0.873], ["O", 0.1048, 0.0173, 0.6553], ["Nd", 0.2417, 0.2456, 0.6391], ["O", 0.2415, 0.2418, 0.6925], ["Nd", 0.3566, 0.756, 0.8208], ["O", 0.9887, 0.0386, 0.7349], ["Nd", 0.9977, 0.0853, 0.8764], ["O", 0.8899, 0.2683, 0.9664], ["O", 0.9919, 0.1976, 0.7904], ["O", 0.3557, 0.1722, 0.6057], ["O", 0.9072, 0.4491, 0.6525], ["Nd", 0.7739, 0.0533, 0.9427], ["Nd", 0.2695, 0.3956, 0.9332], ["Nd", 0.1258, 0.6119, 0.7534], ["Nd", 0.8088, 0.0105, 0.8123], ["O", 0.6855, 0.3916, 0.7018], ["O", 0.2765, 0.4866, 0.6522], ["Nd", 0.8538, 0.4349, 0.9368], ["Nd", 0.4792, 0.0001, 0.7653], ["O", 0.8518, 0.6551, 0.9588], ["Nd", 0.2068, 0.3291, 0.8121], ["O", 0.5675, 0.0316, 0.6011], ["O", 0.1881, 0.8091, 0.9629], ["O", 0.4333, 0.8368, 0.6534], ["Nd", 0.4657, 0.2268, 0.8138], ["O", 0.2635, 0.5885, 0.9655], ["O", 0.0728, 0.93, 0.895], ["O", 0.2686, 0.1708, 0.7867], ["O", 0.7929, 0.9677, 0.9043], ["O", 0.068, 0.3086, 0.7185], ["O", 0.5198, 0.1209, 0.6621], ["O", 0.5782, 0.7878, 0.8251], ["Nd", 0.9041, 0.3969, 0.6979], ["O", 0.0036, 0.2293, 0.6483], ["Nd", 0.7155, 0.4502, 0.637], ["O", 0.7968, 0.6523, 0.7253], ["Nd", 0.13, 0.9519, 0.9395], ["O", 0.7466, 0.5138, 0.8486], ["O", 0.2143, 0.5249, 0.8341], ["Nd", 0.3819, 0.9801, 0.6278], ["O", 0.3832, 0.8084, 0.8678], ["O", 0.3636, 0.7464, 0.7719], ["O", 0.9564, 0.9945, 0.603], ["O", 0.5036, 0.4026, 0.6587], ["Nd", 0.9153, 0.7049, 0.873], ["Nd", 0.9817, 0.0996, 0.6882], ["O", 0.8948, 0.4184, 0.7477], ["Nd", 0.1216, 0.9399, 0.8097], ["O", 0.7517, 0.9452, 0.6623], ["Nd", 0.8802, 0.1928, 0.7506], ["O", 0.3644, 0.9791, 0.813], ["O", 0.4618, 0.4066, 0.7305], ["O", 0.5346, 0.004, 0.9611], ["O", 0.5887, 0.2379, 0.7781], ["O", 0.263, 0.4427, 0.7668], ["O", 0.3055, 0.646, 0.6029], ["Nd", 0.7953, 0.048, 0.6237], ["O", 0.5208, 0.2014, 0.8629], ["Nd", 0.1814, 0.5412, 0.8788], ["Nd", 0.5025, 0.2048, 0.9316], ["O", 0.3376, 0.9658, 0.9164], ["O", 0.6819, 0.4403, 0.9116], ["O", 0.1735, 0.3286, 0.6013]]}, "definitions": "The barrier for holes is the channel's valence edge less the insulator's, and that for electrons is the insulator's conduction edge less the channel's. By our own rule, the glass's valence edge passes over one filled level for every 20 anions, which in oxides usually puts it 0.2 to 0.7 eV under the highest, and with nitrogen can put it further. Its conduction edge passes over up to as many empty levels that are spread over fewer than ten atoms.", "run_times": ["r²SCAN and HSE06 on the channel's crystal in our DFT code (4 atoms): 11 s on 16 vCPUs (Intel Xeon).", "melt, quench and vibrations of the glass with PET-MAD, 6 runs (95 atoms): 1,860 to 2,078 s each on 4 vCPUs (AMD EPYC).", "r²SCAN relaxation of the glass in our DFT code, 6 runs (95 atoms): 143 to 691 s each on 16 vCPUs (AMD EPYC, Intel Xeon).", "levels of the glass in our DFT code, once with HSE06 and twice with dielectric-dependent PBE0, 6 runs (95 atoms): 255 to 420 s each on 16 vCPUs (AMD EPYC, Intel Xeon).", "melt and quench of the insulator on the channel with PET-MAD, 10 runs (277 atoms): 751 to 1,693 s each on 16 vCPUs (AMD EPYC, Intel Xeon).", "r²SCAN relaxation of the stack in our DFT code, 10 runs (367 atoms): 500 to 1,508 s each on 16 vCPUs (AMD EPYC, Intel Xeon)."]}